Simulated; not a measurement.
{"formula": "Na8Ga2O7", "space_group": "P2_1/c", "property": "point defect", "of": {"defect": "Ga vacancy", "site": ["Ga", "4e", 0.1927, 0.7158, 0.154]}, "method": {"name": "r²SCAN supercell at one k-point, searched from several starting structures in PBEsol, corrected for its size, and set against HSE06's band edges", "program": "VASP 6.6.1, with our DFT code for the band edges and the permittivity, and pydefect 0.10.1 for the correction"}, "notes": ["The remaining notes are on the crystal's structure and ground state.", "The gap in r²SCAN is typically 20 to 30% too narrow, by our tests."], "caution": "Some of these results are doubtful; see the notes after them.", "values": {"host_band_gap_eV": 3.98, "stable_charges": [2, 1, 0, -1, -2, -3], "further_charges_may_be_stable": true, "transition_levels": [{"charges": "+2/+1", "above_valence_band_eV": 0.62, "below_conduction_band_eV": 3.36}, {"charges": "+1/0", "above_valence_band_eV": 1.37, "below_conduction_band_eV": 2.61}, {"charges": "0/-1", "above_valence_band_eV": 1.97, "below_conduction_band_eV": 2.01}, {"charges": "-1/-2", "above_valence_band_eV": 2.36, "below_conduction_band_eV": 1.62}, {"charges": "-2/-3", "above_valence_band_eV": 3.24, "below_conduction_band_eV": 0.74}], "formation_energy_with_fermi_level_at_valence_band_top_eV": {"+3": 1.16, "+2": 0.95, "+1": 1.57, "0": 2.94, "-1": 4.92, "-2": 7.28, "-3": 10.51}, "formation_energy_with_fermi_level_in_mid_gap_eV": 2.93, "growth_for_these_energies": {"favours_the_defect": "most", "chemical_potentials_from_elements_at_0_K_eV": {"Ga": -5.12}, "in_equilibrium_with": ["O₂ gas at 1000 K and 1 bar", "solid Na₅GaO₄ from the Materials Project"]}, "opposite_growth": {"chemical_potentials_from_elements_at_0_K_eV": {"Ga": -0.19}, "in_equilibrium_with": ["solid Na₇Ga₁₃", "solid NaGaO₂ from the Materials Project"], "adds_to_formation_energy_eV": 4.94}, "unpaired_electrons": {"+2": 1, "+1": 0, "0": 1, "-1": 0, "-2": 1, "-3": 0}, "capture_of_a_carrier": {"charge_before": 0, "captures": "electron", "zero_phonon_line_eV": 2.01, "relaxation_energy_eV": 0.9, "mean_phonon_energy_meV": 67, "huang_rhys_factor": 13.5, "classical_barrier_to_nonradiative_capture_eV": 0.34, "emission_peak_if_radiative_eV": 1.11, "emission_width_at_300_K_eV": 0.62}}, "structure": {"cell": {"a": 8.611, "b": 10.914, "c": 9.969, "beta": 107.69}, "sites": [["Na", "4e", -0.0002, 0.2321, 0.1277], ["Na", "4e", 0.0687, 0.0281, 0.6434], ["Na", "4e", 0.1596, 0.5039, 0.4828], ["Na", "4e", 0.2132, 0.2502, 0.9294], ["Na", "4e", 0.2435, 0.5539, 0.7904], ["Na", "4e", 0.3824, 0.026, 0.5781], ["Na", "4e", 0.3946, 0.7402, 0.4679], ["Na", "4e", 0.4139, 0.0381, 0.8566], ["Ga", "4e", 0.1927, 0.7158, 0.154], ["Ga", "4e", 0.4068, 0.2026, 0.226], ["O", "4e", 0.0446, 0.6526, 0.6073], ["O", "4e", 0.1729, 0.616, 0.9976], ["O", "4e", 0.1784, 0.6184, 0.3013], ["O", "4e", 0.2503, 0.1757, 0.6834], ["O", "4e", 0.3979, 0.1115, 0.379], ["O", "4e", 0.394, 0.1106, 0.0675], ["O", "4e", 0.3971, 0.7021, 0.7175]], "relaxed_in": "r²SCAN", "starting_structure": "a measured one from the Crystallography Open Database"}, "ground_state": {"method": "r²SCAN", "program": "our DFT code", "energy_above_hull_meV_per_atom": 0, "magnetic_order": "none"}, "notes_on_the_results": {"notes": ["Charges from +3 to −3 were calculated, in a supercell of 68 atoms whose images lie 8.6 Å apart. There, at one mean-value k-point, away from Γ, VASP relaxed 61 defect structures with PBEsol, and then, with r²SCAN, the best at each charge that the defect held. A relaxation stops, often at its first step in the second functional, once it is predicted to gain under 4 meV more in the first or 8 meV in the second, and that gain is counted. One that runs out of steps may have up to 50 meV left. The size correction (after Kumagai and Oba) uses a static permittivity of 7.4 to 9.9 by axis. Of two sites it is on the one that is lowest at a charge of −3, by 0.17 eV in PBEsol. Its other charges were started only there, and on another site its levels may differ.", "Aligned by the mean electrostatic potential, HSE06's valence-band top lies 0.76 eV below r²SCAN's, and its conduction-band bottom 0.22 eV above r²SCAN's, whose gap is 3.00 eV with the supercell's settings. Unless it is said below, a deep level stays put while those edges move, so its depth changes by that edge's shift.", "At a charge of −3, its 4 nearest O (at first 1.85 to 1.90 Å away) move by 0.3 to 0.7 Å outwards. At a charge of −2, with one unpaired electron and 86% of the atoms' spin on two O, its 4 nearest O (at first 1.85 to 1.90 Å away) move by 0.2 to 0.7 Å outwards. At a charge of −1, one Na atom nearby moves 1.3 Å towards the site, and then has 5 O at 2.23 to 2.50 Å and 2 Na at 2.54 to 2.71 Å, while 2 other Na atoms move 0.7 to 0.8 Å away from the site, and two O have formed a bond of 1.52 Å. At a charge of 0, with one unpaired electron and 82% of the atoms' spin on three O, one O atom nearby moves 1.4 Å, and then has 1 O at 1.44 Å, while one other O atom moves 0.7 Å. At a charge of +1, one O atom nearby moves 2.0 Å, into the empty site, and then has 2 O at 1.47 Å.", "At a charge of +3 it or the atoms near it can rearrange, but the best such structure that was found misses being stable by 0.21 eV where it comes nearest: one O atom nearby moves 2.0 Å, into the empty site, and then has 2 O at 1.42 to 1.51 Å, while one other O atom moves 1.2 Å towards the site, and 4 atoms have between them formed 3 O–O bonds of 1.42 to 1.51 Å.", "At a charge of 0 the defect can capture an electron from the conduction-band bottom, which frees 2.01 eV. The atoms then move, by 2.6 amu^½ Å in mass-weighted distance, and give 0.90 eV to phonons, so the emission peaks at 1.11 eV. Of that relaxation, 0.43 eV is the correction for the cell's size, mostly for the ions' polarisation beyond it. The motion and its forces are only those within the cell. By the forces that set off that motion, the phonons' mean energy is 67 meV, and so the Huang–Rhys factor is 13. That makes the band 0.58 eV wide at half its height in the cold, and 0.62 eV at 300 K. The two states' parabolas cross 0.34 eV up, which is the classical barrier to capture without light. Any error in HSE06's gap passes into these energies. Stiff modes rule the phonons' mean energy, so the Huang–Rhys factor is a lower bound. In our tests in GaN, this method's emission peaks were 0.15 to 0.9 eV too low.", "At a charge of −1 at least one starting structure didn't settle, or rearranged the whole cell, and is left out. At a charge of −1 or above, the vacancy's holes can bond the anions around it in many ways. So further starting structures brought those anions together, or moved one towards the empty site. The most promising new structures, if any, were also relaxed in r²SCAN, and count where it finds them clearly lower. A still lower one isn't ruled out.", "With the Fermi level at the conduction-band bottom, Na on Ga's site and a distant vacancy of Na together cost 2.0 eV less, so there this vacancy may turn into such a pair.", "O₂ is taken as no richer than at 1000 K and 1 bar, and all else is at 0 K. With the Fermi level less than 0.48 eV below the conduction-band bottom its energy is below zero, so it would form until it had pushed the Fermi level back.", "The size correction reaches 2.7 eV, so the energy at a charge of +3 and −3 is less sure. The level (+2/+1) lies inside r²SCAN's own valence band, and would leave the gap if it moved with that edge to HSE06's. By this method, the last hole at a charge of +2 is bound hardly more deeply, if at all, than one that traps itself in the perfect crystal, which gains 0.78 eV with its self-interaction avoided. So it may belong or pass to the host, and that charge may not be stable. Its structure at a charge of +2 isn't described here, and may differ by bonds that are broken or made. Only the nearest neighbours are listed, so longer bonds may be left out. HSE06 often makes so wide a gap too narrow, by a few tenths of an eV or, in the widest, by over 2 eV, so levels may lie further from one edge or both than is given, and one just inside the true gap may be missed. The edges' error also passes into the formation energies of charged states, and of those with a shallow or localised carrier."], "on_the_method": {"known_error": "This sort of defect wasn't checked systematically, but donors' levels deeper than 0.1 eV were 0.4 eV from measured ones on average, and anion vacancies' 0.6 eV; formation energies were 0.5 eV off for Schottky and Frenkel pairs, nearly all in halides, and a like calculation of neutral oxygen vacancies was 0.8 eV off."}}, "run_times": {"this_property": ["Our DFT code, r²SCAN single point (68 atoms, 12 k-points): 8 s on 16 vCPUs (AMD EPYC).", "Our DFT code, HSE06 single point with band energies (68 atoms, 12 k-points, bands at 1 k-point): 4.1 min on 32 vCPUs (AMD EPYC).", "Our DFT code, r²SCAN single point with band energies (68 atoms, 24 k-points, bands at 4 k-points): 17 s on 16 vCPUs (AMD EPYC).", "Our DFT code, r²SCAN DFPT Γ-point phonons, permittivity and Born charges with their ground state (68 atoms, 12 k-points, further k-points of its own for the field's response): 6.3 min on 16 vCPUs (AMD EPYC).", "pydefect, finite-size charge corrections, 68 runs: 1 to 3 s each on 4 vCPUs, summing to 2.4 min.", "Its runs, timed or not, include those on the perfect crystal, and any on an element, but not those behind its hull of competing phases."]}}